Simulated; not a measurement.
{"formula": "Ba4FeIr2O10", "space_group": "Cmc2_1", "property": "Bader charges", "method": {"name": "r²SCAN+U (U = 2.5 eV on Fe), with Bader's analysis of the density", "program": "our DFT code", "known_error": "In our tests on over 100 crystals, our DFT code's and VASP's mean charges of an element differed by 0.01 e in the median, and by about 0.3 e at most, in perchlorates, where our DFT code's match a calculation with all the electrons."}, "notes": ["Sites are numbered by element in the order of the structure's list, and are given only where an element's atoms differ by 0.05 e or more.", "A Bader charge is not an oxidation state: in a salt it's usually smaller, and in an alloy it also counts how the atoms share the space.", "Our own script averages the atoms' charges, and gives any maximum of the density on a bond between two like atoms of a non-metal or metalloid to those atoms.", "Electrons between the atoms, as in an electride, count as an atom's unless the density has a maximum there.", "The values leave out spin–orbit coupling.", "The remaining notes are on the crystal's structure and ground state.", "r²SCAN+U can choose the wrong magnetic order, or give one to a crystal that really has none."], "caution": "The crystal's structure or ground state is in some doubt; see the notes after the results.", "values": {"mean_charges_e": {"Ba": 1.6, "Fe": 1.81, "Ir": 1.75, "O": -1.17}, "charges_of_unlike_sites_e": {"Ir1": 1.83, "Ir2": 1.67, "O1": -1.15, "O2": -1.2, "O3": -1.13, "O4": -1.31, "O5": -1.2, "O6": -1.09, "O7": -1.18}, "mean_basin_volumes_Å3": {"Ba": 22.8, "Fe": 7.8, "Ir": 11.3, "O": 13.2}}, "structure": {"cell": {"a": 5.795, "b": 13.365, "c": 13.094}, "sites": [["Ba", "4a", 0, 0.0067, 0], ["Ba", "4a", 0, 0.2133, 0.2405], ["Ba", "4a", 0, 0.2833, 0.522], ["Ba", "4a", 0, 0.4878, 0.7678], ["Fe", "4a", 0, 0.3892, 0.0393], ["Ir", "4a", 0, 0.1292, 0.7371], ["Ir", "4a", 0, 0.2465, 0.8853], ["O", "4a", 0, 0.0157, 0.2292], ["O", "4a", 0, 0.2091, 0.0309], ["O", "4a", 0, 0.2852, 0.734], ["O", "4a", 0, 0.4731, 0.5476], ["O", "8b", 0.2228, 0.3547, 0.9174], ["O", "8b", 0.2318, 0.1356, 0.8522], ["O", "8b", 0.243, 0.1342, 0.6341]], "relaxed_in": "r²SCAN+U (U = 2.5 eV on Fe)", "starting_structure": "a guess, made by putting other elements into another crystal's structure, and relaxing or resizing it with learned potentials"}, "ground_state": {"method": "r²SCAN+U", "program": "our DFT code", "energy_above_hull_meV_per_atom": 0, "magnetic_order": "ferromagnetic", "kind_of_order_is_decided_in_this_method": false}, "notes_on_the_results": {"notes": ["The remaining notes are on the crystal's structure and ground state.", "The magnetic order is undecided, since the lowest states are too close to rank with confidence.", "The crystal comes out as a metal with its U, which suits insulators: a U favours moments, and an order of charges or orbitals that would open a gap can be missed.", "Spin–orbit coupling takes the ground state's density of states at the Fermi level from 0.23 to 0.37 per eV per atom."]}, "run_times": {"this_property": ["Our DFT code, r²SCAN+U single point with Bader charges (34 atoms, 192 k-points, spin-polarised): 4.3 min on 16 vCPUs (AMD EPYC)."]}}